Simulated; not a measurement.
{"material": "amorphous SiO₂/largely crystalline HfO₂ with an oxide layer of B, at 10.9×10¹⁴ cations/cm²", "family": "thinner and thicker dipole layers between amorphous silica and largely crystalline hafnia", "design": {"dopant": "B", "codopant": null, "share": 50, "cations": 12}, "added_cations_1e14_per_cm2": {"B": 10.88}, "method": "Learned potentials made this structure. NEP89 quenched the two films, and PET-MAD relaxed them, and then, with every mass set to 25 u, melted the middle of the stack at 5000 K, held it at 3200 K for 4.5 ps, cooled it to 1400 K in 9 ps and then to 100 K, and relaxed it. r²SCAN at 500 eV (PAW, Γ point, dipole correction) then relaxed it for up to 12 steps, towards 0.12 eV/Å. Atoms tagged 0 stayed where the potentials put them, and those tagged 2 moved as one body. The undoped stacks' and crystalline oxides' values were calculated beforehand in the DFT code, with the same PAW files. A threshold shift is the vacuum step of a blank, which is the same stack with a layer of HfO₂, less this stack's. The blank's layer has as many cations as this one. What HSE06 adds to the blank is taken from a blank with eight. No cell was tested for whether bonds still join the silica to the hafnia.", "check_against_measurements": "At this dose the method failed its check. With La, Al and Y, mean shifts from the blank were 0.37 V off, where predicting no shift gives 0.29, though the three came out in the measured order. From the stack with no layer, which wasn't the check's zero, they were 0.20 V off. The measured values were interpolated or scaled from other doses, and the other elements and quantities are unchecked at this one. No measured shift was compared for B.", "limits": "There is no silicon channel, gate metal or fixed charge, and the layer was put at the interface by hand. The potentials have no explicit long-range electrostatics. PET-MAD's energies favour large dipoles more than r²SCAN's do, so it probably exaggerates differences between layers. The slab's free faces can set its gap. The melt's height is fixed by an assumed volume for each oxide, which the added thickness mostly repeats.", "note": "This is one small glass. Its step scatters from glass to glass by 0.6 to 1.2 V, depending on the layer, so only the mean of many is a prediction. A state's shares are as the DFT code divides it among the atoms, and another division would give other shares.", "zero_of_the_shifts": "The blank only adds HfO₂ to HfO₂, which should shift nothing, yet its vacuum step lies 0.41 ± 0.05 V from that of the stack with no layer, for an unknown cause. So the zero of these shifts is unsure by about that much, and those from the blank were mostly more negative than the measured ones. This layer's mean shift is negative from the blank and positive from the stack with no layer, so the calculation doesn't show which way it moves a threshold.", "threshold_shift_of_all_cells_V": {"mean": -0.184, "standard_error": 0.105, "cells": 127, "mean_from_the_stack_with_no_layer": 0.22}, "r2SCAN": {"vacuum_step_hafnia_less_silica_eV": -1.113, "slab_gap_eV": 4.155, "highest_filled_state_shares": {"O": 0.96, "Si": 0.0, "Hf": 0.04, "B": 0.0}, "lowest_empty_state_shares": {"O": 0.38, "Si": 0.0, "Hf": 0.6, "B": 0.02}, "threshold_shift_V": -0.869, "largest_force_left_eV_per_angstrom": 0.095, "dopants": {"B": {"effective_coordination_number": 2.94, "oxygen_bond_angstrom": 1.367, "share_of_its_oxygens_on_Si": 0.17, "share_of_its_oxygens_on_Hf": 0.7}}, "Si_O_Si_bridges": 45, "oxygens_on_one_Si": 6, "O_O_bonds": 0}, "structure_from_the_learned_potentials": {"cell_angstrom": [10.5, 10.5, 30.0], "elements": "O O O O Si O Si O O O O O Si O O Si Si Si O Si Si O O O Si O Si O O Si O O O Si O O O O O Si Si O O Si O O O O O Si Si O O O O O O Si Si O Si O O O Si Si O O Si O O Si O O Hf Hf O O O O O O O O O Hf Hf O Hf O Hf Hf Hf Hf O O Hf O Hf O O O O O O O O Hf Hf O Hf Hf Hf O O O Hf O O O O O O Hf O Hf O O O O O O Hf Hf O O O Hf O O O O Hf Hf B B B O B O B O O O O O O B O O O B B O O O B B O B O O O B", "tags": "101100001101111010111001000011101101111100010001011101000000111001010010112112121122211212111222212212111212222211222221211211111212212111122212111111111111111111111111111111", "positions_angstrom": [[4.525, 7.078, 12.969], [8.443, 6.073, 7.938], [6.301, 5.156, 12.442], [5.35, 9.46, 12.038], [9.724, 2.888, 8.419], [2.887, 0.908, 8.123], [4.263, 3.494, 7.091], [10.034, 6.24, 5.928], [0.858, 9.173, 10.201], [2.551, 9.147, 12.297], [4.219, 4.968, 6.424], [9.963, 6.498, 10.313], [3.435, 1.812, 9.388], [4.974, 6.352, 10.495], [1.037, 5.177, 12.168], [7.697, 0.242, 5.949], [1.428, 2.178, 11.769], [8.454, 5.959, 6.304], [8.711, 0.674, 11.725], [2.303, 4.582, 12.999], [4.883, 5.817, 12.022], [3.634, 6.554, 8.286], [2.22, 6.694, 6.122], [10.437, 2.727, 11.607], [1.938, 1.7, 7.037], [7.77, 4.581, 5.714], [6.352, 8.117, 6.208], [4.83, 7.526, 6.064], [7.735, 5.193, 10.228], [5.162, 9.892, 10.474], [7.92, 3.174, 11.826], [3.028, 2.708, 6.335], [8.91, 8.829, 9.131], [9.029, 5.59, 9.342], [8.655, 2.882, 7.231], [9.035, 1.993, 9.582], [8.272, 6.384, 17.166], [3.679, 4.784, 12.166], [2.274, 2.286, 10.402], [9.004, 2.155, 11.188], [7.491, 9.409, 8.592], [9.236, 10.458, 5.505], [0.541, 7.594, 8.023], [1.563, 8.274, 11.35], [6.641, 9.567, 5.476], [3.904, 3.24, 8.683], [10.012, 4.357, 9.054], [6.644, 9.913, 9.858], [6.643, 8.289, 7.791], [3.841, 7.219, 9.733], [7.721, 4.784, 11.796], [4.263, 8.786, 9.688], [7.672, 0.173, 7.583], [0.422, 7.639, 12.331], [0.144, 10.117, 7.79], [0.609, 8.67, 5.621], [5.844, 3.1, 6.92], [0.024, 8.908, 8.87], [0.727, 7.261, 6.422], [7.322, 1.73, 5.396], [10.328, 6.186, 11.88], [2.102, 2.983, 12.972], [2.461, 7.154, 10.604], [1.306, 0.767, 5.865], [0.179, 10.134, 6.16], [5.276, 8.454, 13.316], [0.671, 2.4, 7.838], [8.941, 5.615, 12.537], [3.73, 6.478, 6.688], [7.495, 7.1, 5.662], [4.477, 0.864, 10.228], [7.357, 3.101, 6.303], [7.324, 5.878, 19.628], [0.034, 1.554, 20.748], [7.444, 7.114, 24.175], [3.611, 4.56, 19.813], [2.295, 8.572, 20.037], [8.592, 1.865, 24.603], [4.565, 4.687, 18.106], [8.918, 3.616, 22.79], [2.996, 2.676, 19.906], [10.362, 8.896, 21.003], [3.341, 5.361, 24.601], [0.944, 3.612, 22.598], [0.905, 8.864, 24.556], [1.123, 10.332, 20.478], [3.305, 4.877, 16.211], [8.593, 8.863, 24.604], [9.147, 5.386, 19.025], [6.192, 3.617, 22.591], [4.003, 8.928, 18.781], [1.396, 0.257, 16.923], [0.886, 7.12, 20.477], [7.444, 3.615, 24.177], [3.347, 8.868, 24.6], [6.151, 8.866, 24.545], [4.783, 8.867, 23.07], [5.264, 7.263, 18.733], [10.035, 8.865, 23.081], [3.346, 1.865, 24.599], [1.845, 4.217, 17.382], [3.663, 3.615, 22.782], [5.964, 10.074, 18.691], [3.436, 0.245, 15.896], [2.152, 5.755, 19.866], [3.668, 7.115, 22.79], [4.387, 3.273, 15.518], [4.783, 1.867, 23.07], [7.447, 0.113, 24.177], [0.902, 1.866, 24.558], [10.035, 1.866, 23.082], [2.197, 3.613, 24.18], [6.47, 0.202, 20.563], [0.138, 10.397, 18.661], [8.916, 7.118, 22.785], [6.147, 5.366, 24.547], [2.197, 7.115, 24.181], [6.194, 7.113, 22.589], [0.946, 7.118, 22.596], [4.896, 5.543, 20.96], [3.667, 0.117, 22.783], [10.279, 3.733, 18.591], [3.127, 0.38, 19.356], [2.202, 0.114, 24.182], [3.205, 0.556, 13.53], [6.162, 7.192, 20.556], [10.183, 7.125, 18.767], [7.911, 1.312, 19.983], [4.856, 1.466, 20.691], [0.899, 5.369, 24.549], [8.268, 9.101, 12.634], [8.589, 5.367, 24.6], [4.78, 5.364, 23.072], [6.313, 5.742, 17.677], [6.151, 1.868, 24.544], [4.966, 8.895, 20.876], [9.961, 5.587, 20.845], [9.572, 1.647, 18.946], [7.439, 8.825, 19.971], [8.92, 0.115, 22.791], [0.945, 0.114, 22.601], [6.194, 0.114, 22.591], [9.481, 7.938, 17.036], [10.031, 5.368, 23.076], [2.01, 7.641, 16.805], [9.589, 9.761, 14.914], [3.674, 1.521, 19.953], [8.518, 2.022, 17.248], [4.319, 9.62, 15.791], [1.303, 0.601, 12.115], [7.146, 9.297, 18.655], [0.777, 7.377, 16.31], [5.692, 5.155, 15.855], [7.521, 4.056, 17.936], [2.214, 8.914, 17.433], [7.979, 9.156, 17.646], [10.264, 9.863, 16.076], [0.933, 3.385, 17.874], [4.595, 9.188, 14.545], [6.721, 7.922, 13.913], [6.729, 2.946, 15.96], [8.879, 10.32, 12.728], [7.613, 2.986, 17.029], [4.718, 9.05, 16.894], [8.813, 8.572, 14.877], [1.008, 2.027, 17.765], [2.356, 10.444, 12.651], [5.628, 3.733, 15.724], [2.401, 5.146, 14.485], [2.741, 0.792, 14.783], [3.066, 6.805, 16.805], [9.551, 0.144, 13.896], [1.525, 1.208, 15.152], [7.924, 8.469, 13.788]]}, "structure_after_r2SCAN": {"cell_angstrom": [10.5, 10.5, 30.0], "elements": "O O O O Si O Si O O O O O Si O O Si Si Si O Si Si O O O Si O Si O O Si O O O Si O O O O O Si Si O O Si O O O O O Si Si O O O O O O Si Si O Si O O O Si Si O O Si O O Si O O Hf Hf O O O O O O O O O Hf Hf O Hf O Hf Hf Hf Hf O O Hf O Hf O O O O O O O O Hf Hf O Hf Hf Hf O O O Hf O O O O O O Hf O Hf O O O O O O Hf Hf O O O Hf O O O O Hf Hf B B B O B O B O O O O O O B O O O B B O O O B B O B O O O B", "tags": "101100001101111010111001000011101101111100010001011101000000111001010010112112121122211212111222212212111212222211222221211211111212212111122212111111111111111111111111111111", "positions_angstrom": [[4.528, 7.165, 13.013], [8.443, 6.073, 7.938], [6.313, 5.233, 12.467], [5.35, 9.521, 12.069], [9.724, 2.888, 8.419], [2.887, 0.908, 8.123], [4.263, 3.494, 7.091], [10.034, 6.24, 5.928], [0.858, 9.21, 10.192], [2.531, 9.207, 12.294], [4.219, 4.968, 6.424], [10.018, 6.48, 10.323], [3.446, 1.809, 9.389], [4.937, 6.358, 10.539], [1.055, 5.248, 12.308], [7.697, 0.242, 5.949], [1.447, 2.229, 11.788], [8.454, 5.959, 6.304], [8.786, 0.79, 11.863], [2.311, 4.61, 13.118], [4.879, 5.883, 12.088], [3.634, 6.554, 8.286], [2.22, 6.694, 6.122], [10.481, 2.827, 11.574], [1.938, 1.7, 7.037], [7.77, 4.581, 5.714], [6.352, 8.117, 6.208], [4.83, 7.526, 6.064], [7.746, 5.268, 10.244], [5.176, 9.899, 10.489], [7.953, 3.258, 11.838], [3.028, 2.708, 6.335], [8.91, 8.816, 9.123], [9.049, 5.607, 9.347], [8.655, 2.882, 7.231], [9.046, 2.01, 9.611], [8.228, 6.342, 17.284], [3.692, 4.845, 12.307], [2.316, 2.286, 10.433], [9.038, 2.23, 11.217], [7.491, 9.409, 8.592], [9.236, 10.458, 5.505], [0.541, 7.594, 8.023], [1.56, 8.318, 11.349], [6.641, 9.567, 5.476], [3.904, 3.24, 8.683], [10.012, 4.357, 9.054], [6.661, 9.903, 9.874], [6.643, 8.289, 7.791], [3.83, 7.226, 9.741], [7.729, 4.864, 11.813], [4.279, 8.788, 9.706], [7.672, 0.173, 7.583], [0.415, 7.697, 12.329], [0.144, 10.117, 7.79], [0.609, 8.67, 5.621], [5.844, 3.1, 6.92], [0.024, 8.908, 8.87], [0.727, 7.261, 6.422], [7.322, 1.73, 5.396], [10.35, 6.225, 11.91], [2.116, 3.012, 13.009], [2.446, 7.188, 10.605], [1.306, 0.767, 5.865], [0.179, 10.134, 6.16], [5.305, 8.528, 13.36], [0.671, 2.4, 7.838], [8.946, 5.691, 12.556], [3.73, 6.478, 6.688], [7.495, 7.1, 5.662], [4.502, 0.868, 10.212], [7.357, 3.101, 6.303], [7.295, 5.845, 19.76], [0.033, 1.471, 20.934], [7.472, 7.031, 24.348], [3.604, 4.474, 20.019], [2.272, 8.483, 20.144], [8.62, 1.782, 24.776], [4.506, 4.66, 18.299], [8.946, 3.533, 22.963], [2.987, 2.586, 20.064], [10.375, 8.822, 21.173], [3.37, 5.278, 24.774], [0.972, 3.529, 22.77], [0.933, 8.781, 24.729], [1.135, 10.253, 20.647], [3.23, 4.828, 16.404], [8.621, 8.78, 24.776], [9.117, 5.338, 19.183], [6.221, 3.534, 22.764], [3.985, 8.857, 18.893], [1.369, 0.223, 17.069], [0.868, 7.047, 20.632], [7.472, 3.532, 24.35], [3.376, 8.785, 24.773], [6.18, 8.783, 24.718], [4.812, 8.784, 23.243], [5.247, 7.216, 18.881], [10.064, 8.782, 23.254], [3.375, 1.782, 24.772], [1.742, 4.211, 17.546], [3.691, 3.532, 22.955], [5.935, 9.993, 18.847], [3.399, 0.208, 15.997], [2.148, 5.662, 20.084], [3.696, 7.032, 22.963], [4.255, 3.155, 15.778], [4.811, 1.784, 23.243], [7.475, 0.03, 24.35], [0.931, 1.783, 24.731], [10.063, 1.783, 23.255], [2.225, 3.53, 24.353], [6.453, 0.115, 20.734], [0.146, 10.346, 18.833], [8.944, 7.035, 22.958], [6.175, 5.282, 24.72], [2.225, 7.032, 24.354], [6.222, 7.03, 22.762], [0.974, 7.034, 22.769], [4.904, 5.467, 21.13], [3.695, 0.034, 22.956], [10.233, 3.657, 18.796], [3.139, 0.294, 19.533], [2.23, 0.031, 24.355], [3.134, 0.538, 13.642], [6.126, 7.119, 20.725], [10.178, 7.052, 18.89], [7.9, 1.221, 20.175], [4.853, 1.392, 20.865], [0.927, 5.286, 24.722], [8.327, 9.196, 12.708], [8.618, 5.284, 24.773], [4.809, 5.281, 23.245], [6.285, 5.686, 17.82], [6.179, 1.784, 24.717], [4.957, 8.818, 21.052], [9.932, 5.533, 20.989], [9.562, 1.568, 19.15], [7.419, 8.753, 20.125], [8.948, 0.032, 22.964], [0.974, 0.031, 22.774], [6.223, 0.031, 22.763], [9.455, 7.878, 17.172], [10.059, 5.285, 23.249], [1.971, 7.615, 16.926], [9.559, 9.788, 15.06], [3.677, 1.44, 20.123], [8.467, 1.947, 17.471], [4.324, 9.622, 15.882], [1.274, 0.664, 12.171], [7.122, 9.223, 18.813], [0.748, 7.358, 16.402], [5.623, 5.011, 16.04], [7.478, 4.005, 18.11], [2.172, 8.883, 17.549], [7.969, 9.095, 17.808], [10.22, 9.857, 16.235], [0.875, 3.338, 18.055], [4.7, 9.274, 14.626], [6.757, 7.959, 13.892], [6.583, 2.774, 16.258], [8.917, 10.42, 12.862], [7.532, 2.884, 17.261], [4.676, 9.012, 16.986], [8.8, 8.596, 14.96], [0.992, 1.988, 17.923], [2.31, 10.482, 12.711], [5.511, 3.586, 15.979], [2.406, 5.094, 14.636], [2.687, 0.767, 14.901], [3.026, 6.768, 16.977], [9.532, 0.21, 14.069], [1.48, 1.191, 15.294], [7.959, 8.526, 13.833]]}, "run_times": ["melt and quench of 2 cells with the learned potential PET-MAD, 64 runs (174 atoms): 2,327 to 4,877 s each on 4 vCPUs (AMD EPYC, Intel Xeon).", "r²SCAN relaxation, 128 runs (174 atoms): 106 to 581 s each on 16 vCPUs (AMD EPYC, Intel Xeon).", "HSE06 single point, 4 runs (174 atoms): 406 to 969 s each on 16 vCPUs (AMD EPYC, Intel Xeon)."]}